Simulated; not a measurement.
{"formula": "Bi3NbO7", "space_group": "P-1", "property": "large polarons", "method": {"name": "r²SCAN, by Fröhlich's model and Feynman's solution of it, from the band masses, the Born charges and the vibrations at Γ", "program": "dft", "known_error": "In our tests on six simple semiconductors and halides, the electrons' coupling lay within 20% of the value that follows from measurements in five (listed by Devreese, arXiv:cond-mat/0004497) and was half of it in CuCl (whose measured phonon we took from memory), and holes, edges of d or f bands and compounds of Pb, Bi or Po weren't tested."}, "notes": ["The values leave out spin–orbit coupling.", "The remaining notes are on the crystal's structure and ground state.", "With spin–orbit coupling a gap in r²SCAN is usually too narrow, so it needn't be nearer the real one than the gap without."], "caution": "Some of these results are doubtful; see the notes after them.", "values": {"electron_frohlich_coupling": null, "electron_polaron_binding_meV": null, "electron_polaron_mass_m_e": null, "hole_frohlich_coupling": null, "hole_polaron_binding_meV": null, "hole_polaron_mass_m_e": null, "mean_longitudinal_polar_phonon_meV": null}, "structure": {"cell": {"a": 6.657, "b": 6.966, "c": 7.64, "alpha": 73.15, "beta": 88.9, "gamma": 75.6}, "sites": [["Bi", "2i", 0.2599, 0.4884, 0.3805], ["Bi", "2i", 0.2657, 0.5389, 0.8719], ["Bi", "2i", 0.4841, 0.0148, 0.7569], ["Nb", "1a", 0, 0, 0], ["Nb", "1b", 0, 0, 0.5], ["O", "2i", 0.0924, 0.9295, 0.7684], ["O", "2i", 0.1036, 0.6978, 0.1264], ["O", "2i", 0.0972, 0.697, 0.5278], ["O", "2i", 0.2752, 0.0392, 0.4337], ["O", "2i", 0.2753, 0.0501, 0.0331], ["O", "2i", 0.4736, 0.3819, 0.689], ["O", "2i", 0.4725, 0.3343, 0.1292]], "relaxed_in": "r²SCAN", "starting_structure": "a guess, made by putting other elements into another crystal's structure, and relaxing or resizing it with learned potentials"}, "ground_state": {"method": "r²SCAN", "program": "dft", "energy_above_hull_meV_per_atom": 0, "magnetic_order": "none"}, "notes_on_the_results": {"notes": ["A vibration at Γ is imaginary, at 79i cm⁻¹, so the crystal would distort. That vibration's kinetic energy is 65% Nb and 29% O. The model can't be solved with that vibration. ε∞, which doesn't depend on the vibrations, is 6.11.", "The remaining notes are on the crystal's structure and ground state.", "Without spin–orbit coupling, a wide gap in r²SCAN of an oxide of Bi is typically within about 10% of the measured edge of absorption."]}, "run_times": {"this_property": ["r²SCAN DFPT Γ-point phonons, permittivity and Born charges with their ground state (22 atoms, 36 k-points, further k-points of its own for the field's response): 92 s on 16 vCPUs (AMD EPYC).", "r²SCAN single point with band energies, 4 runs (22 atoms, 36 k-points): from 8 s (bands at 14 k-points) to 33 s (bands at 393 k-points) on 16 vCPUs (AMD EPYC), summing to 75 s.", "r²SCAN single point with band energies (22 atoms, 36 k-points, bands at 1 k-point): 16 s on 4 vCPUs (AMD EPYC).", "Together these used 46 vCPU-minutes."]}}